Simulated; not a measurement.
{"material": "amorphous SiO₂/largely crystalline HfO₂ with an oxide layer of 75% Ge and 25% Gd", "family": "dipole layers between amorphous silica and largely crystalline hafnia", "design": {"dopant": "Gd", "codopant": "Ge", "share": 75}, "added_cations_1e14_per_cm2": {"Gd": 1.81, "Ge": 5.44}, "method": "Learned potentials made this structure. NEP89 quenched the two films, and PET-MAD relaxed them, and then, with every mass set to 25 u, melted the middle of the stack at 5000 K, held it at 3200 K for 4.5 ps, cooled it to 1400 K in 9 ps and then to 100 K, and relaxed it. r²SCAN in VASP at 420 eV (PAW, Γ point, dipole correction) then relaxed it for up to 12 steps, towards 0.12 eV/Å. Atoms tagged 0 stayed where the potentials put them, and those tagged 2 moved as one body. A threshold shift is the vacuum step of a blank, which is the same stack with a layer of HfO₂, less this stack's. The learned potential is poor for open 4f shells, so it melted Y in place of Gd, and only the DFT relaxation tells the two apart. There Gd is trivalent, with its 4f electrons held in the core, so their levels are left out of the gap. Our DFT code has no PAW file of Eu, Gd or Yb with 4f in the core, so VASP calculated these cells. The undoped ones are our DFT code's.", "check_against_measurements": "This method missed its check: for six elements, differences between mean shifts were 0.32 V off, where 0.25 was allowed and predicting no change gives 0.44. That supports a large change's direction, and not its size. The other quantities are unchecked. Measured with Gd alone, in other stacks: about −0.35 V from a cap of unknown dose, though +0.11 V without the gate's silicon overlayer (Caraveo-Frescas et al., Applied Physics Letters, 2012). No measured shift was compared for Ge.", "limits": "There is no silicon channel, gate metal or fixed charge, and the layer was put at the interface by hand. The potentials have no explicit long-range electrostatics. PET-MAD's energies favour large dipoles more than r²SCAN's do, so it probably exaggerates differences between layers. The slab's free faces can set its gap. The melt's height is fixed by an assumed volume for each oxide, which the added thickness mostly repeats.", "note": "This is one small glass. Its step scatters from glass to glass by 0.6 to 1.2 V, depending on the layer, so only the mean of many is a prediction. A state's shares are of its weight inside VASP's PAW spheres, and another division would give other shares.", "zero_of_the_shifts": "The blank only adds HfO₂ to HfO₂, which should shift nothing, yet its vacuum step lies 0.26 ± 0.05 V from that of the stack with no layer, for an unknown cause. So the zero of these shifts is unsure by about that much, and those from the blank were mostly more negative than the measured ones. This layer's mean shift is negative from the blank and positive from the stack with no layer, so the calculation doesn't show which way it moves a threshold.", "threshold_shift_of_all_cells_V": {"mean": -0.176, "standard_error": 0.08, "cells": 125, "mean_from_the_stack_with_no_layer": 0.092}, "r2SCAN": {"vacuum_step_hafnia_less_silica_eV": -1.01, "slab_gap_eV": 3.855, "highest_filled_state_shares": {"O": 0.92, "Si": 0.0, "Hf": 0.08, "Gd": 0.0, "Ge": 0.0}, "lowest_empty_state_shares": {"O": 0.45, "Si": 0.02, "Hf": 0.15, "Gd": 0.07, "Ge": 0.3}, "threshold_shift_V": -0.67, "largest_force_left_eV_per_angstrom": 0.1, "dopants": {"Gd": {"effective_coordination_number": 4.31, "oxygen_bond_angstrom": 2.256, "share_of_its_oxygens_on_Si": 0.22, "share_of_its_oxygens_on_Hf": 0.89}, "Ge": {"effective_coordination_number": 4.13, "oxygen_bond_angstrom": 1.764, "share_of_its_oxygens_on_Si": 0.29, "share_of_its_oxygens_on_Hf": 0.57}}, "Si_O_Si_bridges": 42, "oxygens_on_one_Si": 12, "O_O_bonds": 0}, "structure_from_the_learned_potentials": {"cell_angstrom": [10.5, 10.5, 29.0], "elements": "O O Si O O Si O Si Si O O O Si O O O O O O O O O O Si O O O O O Si Si O Si Si O O O O Si O O O O Si Si O Si Si Si O O Si Si O Si O O O Si O O O Si O Si O O Si O O O Si O O Hf O O O Hf O Hf O O O O O O Hf O O Hf O O O O O Hf O Hf O Hf O Hf O Hf Hf O Hf Hf Hf O Hf O O Hf O O Hf O Hf O Hf O O O O O O O O Hf Hf O Hf O O O O Hf O Hf O O O O O Gd O O Ge O Ge O O O O Ge Ge O O O Ge Gd O O O Ge", "tags": "10111001000001111011110001100110010111100010001010000010110100100001101012122121121112211211112112221122221222212121212211221221111211122221121211111111111111111111111", "positions_angstrom": [[6.373, 7.078, 10.806], [4.267, 9.809, 8.714], [2.672, 0.76, 11.507], [7.087, 3.285, 13.666], [9.764, 3.124, 13.505], [1.011, 0.326, 6.667], [6.202, 9.382, 6.794], [7.307, 0.179, 11.878], [4.406, 6.244, 7.135], [1.91, 1.123, 5.565], [3.037, 5.492, 7.526], [6.726, 3.792, 5.106], [10.164, 8.204, 6.554], [1.183, 6.598, 9.857], [8.411, 1.032, 12.758], [2.22, 9.862, 10.685], [8.336, 3.272, 11.386], [7.624, 4.59, 7.524], [4.459, 7.462, 12.574], [6.089, 0.104, 12.897], [1.487, 1.795, 11.924], [3.291, 1.33, 10.071], [8.337, 10.475, 7.784], [10.288, 6.881, 9.096], [7.386, 8.302, 8.833], [2.053, 4.171, 9.34], [7.813, 9.244, 11.327], [5.408, 3.419, 7.388], [9.9, 5.67, 8.09], [4.844, 0.269, 13.895], [4.266, 1.861, 16.467], [10.489, 1.35, 7.372], [3.357, 1.663, 6.092], [2.239, 5.465, 10.338], [8.288, 2.269, 6.452], [1.828, 5.07, 11.874], [3.748, 6.088, 10.433], [2.684, 5.943, 14.406], [7.681, 7.915, 10.355], [9.252, 4.658, 5.602], [2.946, 2.609, 7.373], [0.332, 9.541, 5.941], [5.235, 2.038, 17.856], [2.288, 4.052, 7.701], [7.985, 3.82, 6.134], [8.599, 2.178, 9.088], [7.527, 2.556, 10.202], [4.647, 9.438, 7.173], [2.862, 10.434, 9.243], [0.233, 6.815, 5.919], [1.908, 10.267, 7.891], [6.268, 4.406, 8.377], [8.918, 1.454, 7.691], [4.84, 5.424, 5.77], [1.617, 5.179, 13.459], [10.433, 8.205, 8.168], [5.488, 5.023, 12.068], [6.433, 3.657, 9.763], [7.622, 9.087, 7.447], [9.115, 7.119, 10.25], [4.16, 0.255, 6.32], [5.475, 5.844, 8.344], [8.369, 2.674, 12.883], [4.175, 7.852, 6.926], [10.364, 5.351, 6.557], [8.543, 8.26, 6.395], [1.026, 4.237, 6.7], [4.999, 6.452, 11.433], [5.461, 5.653, 14.643], [4.233, 2.712, 5.176], [6.843, 1.164, 10.669], [5.255, 3.833, 5.791], [9.744, 4.134, 16.306], [6.702, 0.43, 23.834], [6.58, 1.962, 19.6], [6.705, 3.93, 23.844], [1.45, 0.428, 23.834], [8.285, 8.984, 17.993], [2.746, 9.17, 23.465], [0.524, 10.09, 16.484], [6.913, 5.884, 19.828], [9.472, 2.178, 22.075], [5.672, 9.057, 18.117], [3.083, 0.762, 16.554], [0.525, 5.774, 18.287], [9.143, 7.43, 23.886], [6.75, 5.676, 21.882], [4.35, 4.106, 18.289], [5.615, 0.346, 20.261], [6.746, 9.18, 21.877], [1.72, 5.61, 19.807], [2.702, 0.514, 19.669], [3.123, 5.738, 18.06], [6.89, 4.397, 16.441], [6.751, 2.186, 21.88], [7.433, 7.214, 15.908], [9.181, 7.015, 14.663], [1.498, 5.674, 21.882], [2.748, 2.174, 23.468], [6.702, 7.431, 23.835], [6.946, 9.223, 19.697], [5.674, 5.861, 18.134], [7.998, 9.176, 23.46], [4.218, 9.172, 22.075], [0.084, 0.428, 22.36], [7.999, 2.176, 23.464], [2.743, 8.84, 17.826], [7.999, 5.677, 23.467], [2.747, 5.672, 23.47], [0.084, 7.427, 22.361], [3.892, 7.424, 23.892], [4.239, 7.538, 18.439], [3.896, 3.922, 23.894], [0.189, 0.487, 20.27], [5.332, 7.424, 22.364], [0.324, 7.233, 20.277], [4.221, 5.674, 22.081], [9.677, 0.357, 18.31], [1.45, 7.424, 23.837], [0.087, 3.927, 22.365], [2.892, 7.507, 19.961], [1.796, 9.29, 19.816], [9.143, 0.424, 23.886], [9.47, 9.178, 22.069], [5.811, 3.933, 19.974], [3.891, 0.419, 23.888], [1.501, 2.184, 21.881], [3.647, 3.371, 16.539], [0.495, 3.952, 20.312], [5.555, 7.418, 20.171], [3.963, 7.521, 14.486], [5.338, 3.926, 22.368], [2.947, 3.674, 19.562], [1.476, 2.128, 19.746], [0.19, 9.117, 18.646], [4.223, 2.177, 22.081], [1.497, 9.175, 21.878], [9.146, 3.925, 23.888], [5.332, 0.424, 22.362], [8.111, 7.486, 19.998], [9.662, 7.335, 18.544], [1.454, 3.927, 23.843], [4.77, 7.244, 16.348], [9.471, 5.677, 22.078], [3.565, 0.511, 12.877], [1.711, 3.644, 14.11], [6.904, 9.328, 16.319], [10.099, 7.05, 16.417], [9.155, 9.003, 14.402], [6.167, 6.021, 16.263], [8.051, 2.721, 18.379], [2.252, 9.732, 16.401], [0.407, 1.883, 18.105], [0.553, 0.774, 14.206], [5.026, 1.458, 15.046], [2.427, 8.701, 15.023], [8.407, 4.08, 17.359], [9.884, 10.41, 15.17], [4.994, 9.404, 14.775], [8.379, 5.498, 18.481], [7.938, 6.009, 13.449], [6.568, 4.958, 13.433], [1.038, 5.295, 16.305], [8.614, 0.493, 16.232], [8.019, 0.49, 19.544], [0.249, 5.888, 13.99], [0.786, 2.306, 13.433]]}, "structure_after_r2SCAN": {"cell_angstrom": [10.5, 10.5, 29.0], "elements": "O O Si O O Si O Si Si O O O Si O O O O O O O O O O Si O O O O O Si Si O Si Si O O O O Si O O O O Si Si O Si Si Si O O Si Si O Si O O O Si O O O Si O Si O O Si O O O Si O O Hf O O O Hf O Hf O O O O O O Hf O O Hf O O O O O Hf O Hf O Hf O Hf O Hf Hf O Hf Hf Hf O Hf O O Hf O O Hf O Hf O Hf O O O O O O O O Hf Hf O Hf O O O O Hf O Hf O O O O O Gd O O Ge O Ge O O O O Ge Ge O O O Ge Gd O O O Ge", "tags": "10111001000001111011110001100110010111100010001010000010110100100001101012122121121112211211112112221122221222212121212211221221111211122221121211111111111111111111111", "positions_angstrom": [[6.345, 6.875, 10.752], [4.267, 9.809, 8.714], [2.519, 0.395, 11.576], [6.91, 2.912, 13.625], [9.631, 2.761, 13.624], [1.011, 0.326, 6.667], [6.202, 9.382, 6.794], [7.154, 0.001, 11.826], [4.406, 6.244, 7.135], [1.91, 1.123, 5.565], [3.037, 5.492, 7.526], [6.726, 3.792, 5.106], [10.164, 8.204, 6.554], [1.163, 6.546, 9.878], [8.282, 0.75, 12.748], [2.182, 9.568, 10.602], [8.297, 3.076, 11.456], [7.624, 4.59, 7.524], [4.484, 7.154, 12.634], [5.88, -0.111, 12.773], [1.22, 1.272, 12.007], [3.158, 1.15, 10.229], [8.337, 10.475, 7.784], [10.288, 6.881, 9.096], [7.386, 8.302, 8.833], [2.006, 4.116, 9.317], [7.687, 9.072, 11.32], [5.408, 3.419, 7.388], [9.9, 5.67, 8.09], [4.724, -0.163, 13.878], [4.146, 1.309, 16.513], [10.489, 1.35, 7.372], [3.357, 1.663, 6.092], [2.181, 5.37, 10.357], [8.288, 2.269, 6.452], [1.734, 4.87, 11.847], [3.708, 5.934, 10.446], [2.645, 5.539, 14.364], [7.621, 7.779, 10.324], [9.252, 4.658, 5.602], [2.946, 2.609, 7.373], [0.332, 9.541, 5.941], [5.119, 1.448, 17.892], [2.288, 4.052, 7.701], [7.985, 3.82, 6.134], [8.599, 2.178, 9.088], [7.498, 2.468, 10.205], [4.647, 9.438, 7.173], [2.829, 10.328, 9.261], [0.233, 6.815, 5.919], [1.908, 10.267, 7.891], [6.268, 4.406, 8.377], [8.918, 1.454, 7.691], [4.84, 5.424, 5.77], [1.542, 4.821, 13.435], [10.433, 8.205, 8.168], [5.459, 4.766, 11.999], [6.455, 3.612, 9.74], [7.622, 9.087, 7.447], [9.085, 7.049, 10.22], [4.16, 0.255, 6.32], [5.475, 5.844, 8.344], [8.259, 2.378, 12.914], [4.175, 7.852, 6.926], [10.364, 5.351, 6.557], [8.543, 8.26, 6.395], [1.026, 4.237, 6.7], [4.993, 6.225, 11.422], [5.364, 5.198, 14.658], [4.233, 2.712, 5.176], [6.809, 1.052, 10.619], [5.255, 3.833, 5.791], [9.758, 3.398, 16.436], [6.602, -0.273, 23.884], [6.465, 1.312, 19.668], [6.605, 3.226, 23.894], [1.351, -0.275, 23.885], [8.222, 8.33, 18.087], [2.646, 8.467, 23.516], [0.44, 9.45, 16.567], [6.819, 5.207, 19.88], [9.372, 1.475, 22.125], [5.599, 8.399, 18.227], [3.005, 0.178, 16.643], [0.458, 5.151, 18.33], [9.044, 6.727, 23.937], [6.65, 4.973, 21.932], [4.235, 3.467, 18.379], [5.535, -0.328, 20.324], [6.647, 8.477, 21.927], [1.606, 4.934, 19.868], [2.583, -0.148, 19.746], [3.064, 5.106, 18.176], [6.975, 3.922, 16.307], [6.651, 1.483, 21.93], [7.326, 6.729, 15.909], [9.103, 6.557, 14.715], [1.399, 4.971, 21.932], [2.649, 1.471, 23.518], [6.603, 6.728, 23.886], [6.867, 8.567, 19.773], [5.614, 5.196, 18.138], [7.898, 8.473, 23.511], [4.119, 8.469, 22.125], [-0.015, -0.275, 22.411], [7.899, 1.473, 23.515], [2.688, 8.217, 17.897], [7.899, 4.974, 23.518], [2.648, 4.969, 23.52], [-0.016, 6.724, 22.412], [3.792, 6.721, 23.942], [4.15, 6.89, 18.515], [3.797, 3.219, 23.944], [0.077, -0.23, 20.334], [5.233, 6.721, 22.415], [0.205, 6.521, 20.352], [4.121, 4.971, 22.132], [9.607, -0.381, 18.409], [1.351, 6.721, 23.888], [-0.012, 3.224, 22.415], [2.79, 6.85, 20.021], [1.716, 8.618, 19.889], [9.044, -0.279, 23.936], [9.37, 8.475, 22.119], [5.652, 3.277, 20.062], [3.792, -0.284, 23.938], [1.401, 1.481, 21.931], [3.506, 2.808, 16.616], [0.377, 3.275, 20.365], [5.448, 6.699, 20.226], [3.95, 7.057, 14.531], [5.238, 3.223, 22.419], [2.796, 2.992, 19.587], [1.351, 1.454, 19.809], [0.142, 8.396, 18.703], [4.124, 1.474, 22.131], [1.397, 8.472, 21.928], [9.047, 3.222, 23.938], [5.233, -0.279, 22.412], [7.994, 6.808, 20.061], [9.558, 6.661, 18.62], [1.354, 3.224, 23.893], [4.693, 6.721, 16.414], [9.372, 4.974, 22.128], [3.372, 0.07, 12.943], [1.641, 3.255, 14.027], [6.789, 8.808, 16.408], [9.934, 6.392, 16.48], [9.148, 8.532, 14.454], [6.104, 5.478, 16.296], [7.816, 2.192, 18.452], [2.181, 9.149, 16.5], [0.274, 1.182, 18.196], [0.466, 0.467, 14.475], [4.868, 0.984, 15.067], [2.413, 8.206, 15.074], [8.336, 3.467, 17.386], [9.821, 9.931, 15.286], [4.987, 8.955, 14.714], [8.299, 4.869, 18.529], [7.872, 5.61, 13.454], [6.469, 4.601, 13.407], [0.968, 4.673, 16.325], [8.526, -0.088, 16.372], [7.895, -0.145, 19.543], [0.168, 5.46, 14.026], [0.63, 1.904, 13.52]]}, "run_times": ["melt and quench of 2 cells with the learned potential PET-MAD, 64 runs (167 atoms): 2,115 to 6,260 s each on 4 vCPUs (AMD EPYC, Intel Xeon).", "r²SCAN relaxation in VASP, 127 runs (167 atoms): 898 to 16,058 s each on 16 vCPUs (AMD EPYC, Intel Xeon).", "HSE06 single point in VASP, 4 runs (167 atoms): 1,691 to 2,529 s each on 16 vCPUs (AMD EPYC).", "r²SCAN relaxation in VASP, with no result as it passed its time limit: 24,004 s on 16 vCPUs (AMD EPYC)."]}